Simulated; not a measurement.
{"formula": "Sr2MgAsP", "space_group": "Cmc2_1", "property": "electronic permittivity and Born charges", "method": {"name": "HSE06 perturbation theory, with the ions held, on the structure from r²SCAN+rVV10", "program": "dft", "known_error": "In our tests of HSE06 on 19 crystals without moments, the electronic permittivity was typically 2% from the measured one, and at worst 35% too low."}, "notes": ["The indices and the reflectance, at normal incidence, hold well below the gap and above the vibrations, and the polarisability is by Clausius and Mossotti's relation. A single permittivity is a mean over directions, and the single index and the reflectance follow from the mean electronic permittivity. The principal indices are listed lowest first, and the birefringence is their spread.", "Tensors have x along a and y in the plane of a and b, and a Born tensor is that of the atom at its site's listed position, with a row for each direction of the field. An element's sites are numbered in the structure's order.", "The structure's stability wasn't tested in HSE06.", "The remaining notes are on the crystal's structure and ground state.", "The gap in r²SCAN+rVV10 is typically 20 to 30% too narrow, by our tests."], "caution": "Some of these results are doubtful; see the notes after them.", "values": {"electronic_permittivity": 7.02, "refractive_index": 2.65, "principal_refractive_indices": [2.616, 2.658, 2.673], "birefringence": 0.056, "reflectance_below_the_gap": 0.204, "electronic_polarisability_Å3_per_formula_unit": 22.0, "electronic_permittivity_tensor": [[7.06, 0, 0], [0, 6.85, 0], [0, 0, 7.14]], "born_charges_e": [{"site": "Sr1", "mean": 2.05, "tensor": [[2.19, 0, 0], [0, 1.52, -0.11], [0, -0.11, 2.43]]}, {"site": "Sr2", "mean": 2.32, "tensor": [[2.25, 0, 0], [0, 2.85, -0.46], [0, -0.44, 1.87]]}, {"site": "Mg", "mean": 1.72, "tensor": [[1.92, 0, 0], [0, 1.5, -0.05], [0, 0.15, 1.72]]}, {"site": "As", "mean": -2.98, "tensor": [[-3.03, 0, 0], [0, -2.72, 0.42], [0, 0.14, -3.19]]}, {"site": "P", "mean": -3.1, "tensor": [[-3.33, 0, 0], [0, -3.15, -0.2], [0, -0.05, -2.83]]}]}, "structure": {"cell": {"a": 4.363, "b": 16.485, "c": 7.674}, "sites": [["Sr", "4a", 0, 0.0396, 0], ["Sr", "4a", 0, 0.2067, 0.3433], ["Mg", "4a", 0, 0.4039, 0.1506], ["As", "4a", 0, 0.4388, 0.7984], ["P", "4a", 0, 0.1701, 0.7307]], "relaxed_in": "r²SCAN+rVV10", "starting_structure": "a calculated one from the Open Quantum Materials Database"}, "ground_state": {"method": "r²SCAN+rVV10", "program": "dft", "energy_above_hull_meV_per_atom": 0, "magnetic_order": "none"}, "notes_on_the_results": {"notes": ["Those differ slightly, which adds to the error of any difference between the runs, and can by itself fail a check.", "The field's k-mesh was a little too coarse. So HSE06's response is corrected by two thirds of the change that r²SCAN shows from that mesh to a converged one, since HSE06's electronic permittivity changed by about that share in our tests. Uncorrected, the mean electronic permittivity is 6.83.", "Where the gap without exact exchange is narrow or closed, as it is here, HSE06's electronic permittivity can be far off."]}, "run_times": {"this_property": ["HSE06 single point (10 atoms, 24 k-points): 14 s on 16 vCPUs (AMD EPYC).", "HSE06 DFPT permittivity and Born charges with their ground state (10 atoms, 24 k-points): 13 min on 16 vCPUs (AMD EPYC).", "r²SCAN DFPT permittivity and Born charges with their ground state (10 atoms, 24 k-points): 2.5 min on 4 vCPUs (AMD EPYC).", "r²SCAN DFPT permittivity and Born charges with their ground state (10 atoms, 48 k-points, 162-point k-mesh for the density and further k-points of its own for the field's response): 62 s on 16 vCPUs (AMD EPYC).", "Together these used 4.0 vCPU-hours."]}}